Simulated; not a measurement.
{"formula": "Pb4SnF10", "space_group": "R-3m", "property": "relaxed structure and formation energy", "method": {"name": "r²SCAN", "program": "dft", "known_error": "On oxides and halides in our tests, it missed measured formation enthalpies by 0.07 eV per atom and volumes by 1% on average. Its competing phases and elements may have used any of our builds. Put on one zero, their energies agreed within 0.13 meV per atom in nine of ten, but about one magnetic run in fifty ended in another state."}, "notes": ["A learned potential took the relaxation's first steps, and DFT finished it. No distortion of lower symmetry was looked for, except any that an order of spins or orbitals brings, so the crystal may be unstable against one.", "The values with spin–orbit coupling rest on a further run, with no atom moved. All the others leave it out. In our tests on four compounds of Pb, formation energies lay 0.12 eV per atom below measured enthalpies on average without the coupling, and 0.03 below with it.", "The hull is built from a list of measured and predicted phases of these elements, in the same method. Most of those were relaxed by a learned potential and then loosely by DFT, which in a few left the potential's cell as it was.", "Without spin–orbit coupling, which lowers free atoms of Tl, Pb, Bi and Po, the cohesive energy is too high.", "A label such as Pb1 counts that element's sites, in the structure's order.", "The formation energy is relative to fcc Pb, grey Sn and F₂ molecules.", "Our list of phases has no other structure of this formula, so none was compared.", "Without spin–orbit coupling, the gap in r²SCAN of a halide of Tl or Pb is typically about 10% too narrow.", "With spin–orbit coupling a gap in r²SCAN is usually too narrow, so it needn't be nearer the real one than the gap without."], "values": {"formation_energy_eV_per_atom": -2.497, "energy_above_hull_meV_per_atom": 33, "cohesive_energy_eV_per_atom": 4.05, "band_gap_eV": 3.77, "gap_is_direct": false, "least_direct_gap_eV": 3.89, "density_g_per_cm3": 7.35, "volume_Å3_per_atom": 17.13, "magnetic_order": "none", "formation_energy_with_spin_orbit_eV_per_atom": -2.391, "band_gap_with_spin_orbit_eV": 3.43, "least_direct_gap_with_spin_orbit_eV": 3.55, "dimensions_of_bonding": 3, "is_polar": false, "nearest_neighbours_Å": {"Sn–F": 2.5, "Pb–F": 2.56}, "neighbours": {"Pb1 and Pb2": "8 F at 2.56 to 2.58 Å [PbF₈ cube]", "Sn": "8 F (2 at 2.50 and 6 at 2.54 Å) [SnF₈ cube]", "F1": "1 Sn at 2.50 Å and 3 Pb at 2.56 Å", "F2, F3 and F5": "4 Pb at 2.56 to 2.58 Å", "F4": "3 Sn at 2.54 Å and 1 Pb at 2.56 Å"}, "lowest_mixture_of_other_formulas": [{"formula": "PbF2", "space_group": "Fm-3m", "share_of_atoms": 0.7, "formation_energy_eV_per_atom": -2.557, "structure_is_from": "the Materials Project"}, {"formula": "PbSn2F6", "space_group": "P-1", "share_of_atoms": 0.3, "formation_energy_eV_per_atom": -2.468, "structure_is_by_analogy": true}], "energy_above_that_mixture_meV_per_atom": 33}, "structure": {"cell": {"a": 4.175, "c": 51.071}, "sites": [["Pb", "6c", 0, 0, 0.2002], ["Pb", "6c", 0, 0, 0.3992], ["Sn", "3a", 0, 0, 0], ["F", "6c", 0, 0, 0.0489], ["F", "6c", 0, 0, 0.15], ["F", "6c", 0, 0, 0.2507], ["F", "6c", 0, 0, 0.3491], ["F", "6c", 0, 0, 0.4496]], "relaxed_in": "r²SCAN", "before_relaxation": {"source": "a calculated one from the Alexandria database", "space_group": "R-3m", "cell": {"a": 4.224, "c": 51.686}, "sites": [["Pb", "6c", 0, 0, 0.2002], ["Pb", "6c", 0, 0, 0.3992], ["Sn", "3a", 0, 0, 0], ["F", "6c", 0, 0, 0.0488], ["F", "6c", 0, 0, 0.15], ["F", "6c", 0, 0, 0.2507], ["F", "6c", 0, 0, 0.3491], ["F", "6c", 0, 0, 0.4496]]}}, "notes_on_the_results": {"notes": ["Through its 8 F, Pb1 shares edges with 12 Pb. Through its 8 F, Pb2 shares edges with 9 Pb and 3 Sn. Through its 8 F, Sn shares edges with 6 Pb and 6 Sn.", "The relaxed crystal is itself among the listed phases, one from Alexandria.", "No moments survive from a start with parallel spins.", "The band gap is indirect, from a point near k = (0.33, 0.33, 0) to the zone-boundary point k = (0, 0.5, 1). The least direct gap lies at the zone-boundary point k = (0, 0.5, 1). Here k is in the reciprocal axes of the conventional cell."]}, "run_times": {"relaxation_and_ground_state": ["The learned potential PET-MAD, first guess at the structure, which DFT may not use (15 atoms): 12 s on 4 vCPUs (AMD EPYC).", "r²SCAN single point, 2 runs (15 atoms): 10 s (25 k-points) and 19 s (49 k-points, spin-polarised) on 4 vCPUs (Intel Xeon).", "r²SCAN relaxation (15 atoms, 49 k-points, 5 steps): 27 s on 4 vCPUs (Intel Xeon).", "r²SCAN relaxation (15 atoms, 196 k-points, 2 steps): 4 s on 16 vCPUs (AMD EPYC).", "r²SCAN single point with band energies, 3 runs (15 atoms, 49 k-points): from 17 s (bands at 21 k-points) to 20 s (bands at 23 k-points) on 4 vCPUs (Intel Xeon), summing to 57 s.", "r²SCAN+SOC single point with band energies, 2 runs (15 atoms, 25 k-points): 11 s (bands at 11 k-points) and 12 s (with a search for the band edges over many further k-points) on 16 vCPUs.", "Together these used 16 vCPU-minutes."]}}